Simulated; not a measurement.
{"formula": "Y6Ga2Al", "space_group": "Immm", "property": "optical response and colour of a metal", "method": {"name": "r²SCAN", "program": "dft", "known_error": "In our tests on 21 metals, its reflectance near 633 nm missed the measured one by 4 percentage points in the median, but by 19 to 28 in copper, TiN and AuAl₂, and in an earlier test by 38 in VN."}, "notes": ["The spectrum is that of independent particles, without local fields or spin–orbit coupling. The free electrons' damping isn't calculated, but taken as 0.1 eV. The transitions between bands are smeared by 0.1 eV, and their lifetimes, which would smooth peaks and dips, are left out.", "A reflectance is a flat surface's at normal incidence, and the colour is that of its mirror reflection in daylight. They and ε are means over polarisations. The film is free-standing and has that mean ε, and the sunlight is AM1.5G. The sphere is far smaller than the wavelength, and a value for a range is a mean over photon energy.", "The lowest plasmon is taken as the first energy at which ε₁ rises through zero with an ε₂ under 2, or under 5 if that zero is sharp. The strongest peak of energy loss can lie far higher. Over 8 eV ε₁ often grazes zero, so the plasmon can be many eV wide, and another zero could have counted. Its energy hasn't been tested against measurement."], "values": {"unscreened_plasma_energy_of_free_electrons_eV": 1.25, "least_unscreened_plasma_energy_over_polarisations_eV": 1.02, "polarisation_of_plasmon_and_onset": "along b", "lowest_plasmon_eV": 12.93, "interband_onset_eV": null, "reflectance_percent": {"450 nm": 47, "550 nm": 51, "633 nm": 53, "650 nm": 53}, "permittivity_at_633_nm": {"ε1": -1.3, "ε2": 17}, "interband_ε2": {"0.5 eV": 38, "0.75 eV": 40, "1 eV": 39, "1.25 eV": 34, "1.5 eV": 24, "2 eV": 16, "3 eV": 9.8, "5 eV": 6.7}, "plasmonic_quality_−ε1/ε2_at_633_nm": 0.08, "colour_CIELAB": {"L*": 77, "a*": 1, "b*": 4, "C*": 4}, "sunlight_absorbed_by_an_opaque_piece_percent": 45, "daylight_through_a_10_nm_film_percent": 31, "width_of_hyperbolic_range_eV": 0.0, "absorption_of_a_small_sphere_in_water_um2_per_um3": {"400 to 700 nm": 21, "700 to 1350 nm": 5.2}, "mean_interband_ε2_from_800_to_2500_nm": 35}, "structure": {"cell": {"a": 9.641, "b": 9.655, "c": 10.526}, "sites": [["Y", "8l", 0, 0.2001, 0.1786], ["Y", "8m", 0.3041, 0, 0.2405], ["Y", "8n", 0.321, 0.274, 0], ["Ga", "4e", 0.1527, 0, 0], ["Ga", "4i", 0, 0, 0.3804], ["Al", "2b", 0, 0.5, 0.5], ["Al", "2d", 0.5, 0, 0.5]], "relaxed_in": "r²SCAN", "starting_structure": "a calculated one from the Alexandria database"}, "ground_state": {"method": "r²SCAN", "program": "dft", "energy_above_hull_meV_per_atom": 0, "magnetic_order": "none"}, "notes_on_the_results": {"notes": ["The free electrons' plasma energy is 1.25 eV (1.2 along a, 1.5 along b and 1.0 along c). The plasmon is given for light polarised along b, where the crystal conducts best. That polarisation's ε₁ first rises through zero at 0.20 eV, but with an ε₂ of 74 that is too damped to count as a plasmon. The lowest zero that is sharp, or has little loss, is the plasmon at 12.93 eV.", "Up to 8 eV, the mean ε₂ of the transitions between bands has a local peak of 7.1 at 5.6 eV. For light polarised along b, the ε₂ of the transitions between bands is already over 1 at 0.3 eV, the lowest energy that is looked at, so no onset is given. A clear window, in which it stays under 1 just above the plasmon, is looked for only where the plasmon lies under 5 eV.", "At 633 nm, by axis, ε is 0.11 + 17i along a, 1.2 + 16i along b and −5.3 + 17i along c. Depending on the polarisation, it reflects 51% along a, 49% along b and 58% along c, a contrast of 9 points.", "The absorption of a small sphere of it in water has no strong, clear peak between 0.5 and 5 eV, but rises to 60 μm² per μm³ by 5 eV. The sphere's plasmon needs ε₁ near −3.5 and a small ε₂.", "From 4.21 eV to 5.35 eV, ε₁ is negative for one polarisation and positive for another, and that is the widest of several such stretches. But to count as hyperbolic it has to be larger in size than ε₂ in both, and no such range is 0.05 eV wide. Within that stretch it comes nearest at 4.36 eV, where ε is −0.84 + 6.0i along a, −0.57 + 6.0i along b and 0.70 + 5.1i along c."]}, "run_times": {"this_property": ["r²SCAN single point with independent-particle optics (18 atoms, 5×5×5 k-mesh, 290 bands, k·p interpolation between the k-points): 4.4 min on 4 vCPUs (Intel Xeon 6975P-C)."]}}